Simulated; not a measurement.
{"formula": "K10O3I4", "space_group": "I4/mmm", "property": "spin–orbit splittings at the band edges", "method": {"name": "r²SCAN with spin–orbit coupling", "program": "dft", "known_error": "In our tests on 11 semiconductors with no atom heavier than tellurium, r²SCAN's split-off energies were typically 5% under the measured ones (in Carrier and Wei, arXiv:cond-mat/0403409), while its gaps are usually too narrow, and its spin splittings have had only one test against measurement (Sakano et al., arXiv:1205.3005)."}, "notes": ["The bands, and so the gap, were made self-consistent with spin–orbit coupling, with no atom moved.", "The crystal has an inversion, which with time reversal keeps every level twofold, so no band's spins are split.", "The remaining notes are on the crystal's structure and ground state.", "The gap in r²SCAN+rVV10 is typically 20 to 30% too narrow, by our tests."], "structure": {"cell": {"a": 5.239, "c": 38.269}, "sites": [["K", "4c", 0, 0.5, 0], ["K", "4e", 0, 0, 0.0687], ["K", "4e", 0, 0, 0.2042], ["K", "8g", 0, 0.5, 0.1369], ["O", "2a", 0, 0, 0], ["O", "4e", 0, 0, 0.1377], ["I", "4e", 0, 0, 0.297], ["I", "4e", 0, 0, 0.4318]], "relaxed_in": "r²SCAN+rVV10", "starting_structure": "a calculated one from the Alexandria database"}, "values": {"r²SCAN_gap_without_the_coupling_eV": 1.72, "r²SCAN_gap_with_the_coupling_eV": 1.71, "valence_top_at": "Γ", "conduction_bottom_at": "Γ", "valence_spin_splitting_meV": 0, "valence_spin_splitting_coefficient_α_eV_Å": 0, "conduction_spin_splitting_meV": 0, "conduction_spin_splitting_coefficient_α_eV_Å": 0}, "ground_state": {"method": "r²SCAN+rVV10", "program": "dft", "energy_above_hull_meV_per_atom": 0, "magnetic_order": "none"}, "notes_on_the_results": {"notes": ["Without the coupling, neither edge is a threefold level that lies clear of the other bands, so no split-off energy is given."]}, "run_times": {"this_property": ["r²SCAN single point, 2 runs (17 atoms): 11 s (25 k-points) and 21 s (81 k-points) on 4 vCPUs (Intel Xeon).", "r²SCAN single point with band energies (17 atoms, 25 k-points, bands at 29 k-points): 12 s on 16 vCPUs (Intel Xeon).", "r²SCAN single point with band energies, 3 runs (17 atoms, 25 k-points): from 10 s to 14 s (both of those: bands at 4 k-points) on 4 vCPUs (Intel Xeon), summing to 36 s.", "r²SCAN+SOC single point with band energies (17 atoms, 25 k-points, with a search for the band edges over many further k-points): 28 s on 16 vCPUs (Intel Xeon).", "Together these used 15 vCPU-minutes."]}}